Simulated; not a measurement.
{"formula": "CuZnGaSe3", "space_group": "Cm", "property": "surface energy and band edges", "of": {"face": "(1 1 2)", "terminations": ["CuZnGaSe3, with CuZnGaSe3 at 1.99 Å beneath it as cut", "CuZnGaSe3, with CuZnGaSe3 at 1.99 Å beneath it as cut"]}, "method": {"name": "r²SCAN on a slab", "program": "dft"}, "notes": ["The slab's two sides end in the same planes, but their atoms may lie differently, so its energy and stress are their means, and any pair of numbers has one for each.", "The slab is bare and stoichiometric. A learned potential (PET-OMat) chose its cut.", "The remaining notes are on the crystal's structure and ground state.", "r²SCAN puts Cu's and Ag's filled d levels too high, so such a compound's gap is typically 0.6 to 1.1 eV too narrow, and can close."], "caution": "Some of these results are doubtful; see the notes after them.", "values": {"mean_surface_energy_J_per_m2": null, "ionisation_energy_eV": null, "electron_affinity_eV": null}, "structure": {"cell": {"a": 13.153, "b": 3.971, "c": 5.63, "beta": 115.33}, "sites": [["Cu", "2a", 0, 0, 0], ["Zn", "2a", 0.3358, 0, 0.3422], ["Ga", "2a", 0.6635, 0, 0.6838], ["Se", "2a", 0.1636, 0, 0.4212], ["Se", "2a", 0.4996, 0, 0.763], ["Se", "2a", 0.8347, 0, 0.0857]], "relaxed_in": "r²SCAN", "starting_structure": "a calculated one from the Materials Project", "slab": {"atoms": 54, "thickness_A": 17.9, "surface_cell": {"a": 6.87, "b": 9.74, "gamma": 89.9}}}, "ground_state": {"method": "r²SCAN", "program": "dft", "energy_above_hull_meV_per_atom": 15, "magnetic_order": "none"}, "notes_on_the_results": {"notes": ["As cut, the slab has an electric field inside, from a polar cut or from charge that passes between its sides, and it wasn't relaxed. Another termination of this face needn't have one. Such a field tilts a slab's levels, and makes its energy depend on its thickness. So its figures are unreliable, and none is given as a value.", "The cut breaks 3.0 Cu–Se (2.39 to 2.43 Å), 3.0 Ga–Se (2.42 to 2.48 Å) and 3.0 Zn–Se (2.43 to 2.45 Å) bonds per nm², for the two new faces together."], "on_the_method": {"known_error": "None applies, since it gives no value."}}, "run_times": {"this_property": ["The learned potential PET-OMat, first guess at the structure, which DFT may not use (6 atoms): 8 s on 4 vCPUs (Intel Xeon).", "The learned potential PET-OMat, screening and relaxations of candidate slabs, 5 runs (at most 128 atoms): from 33 s (1 face) to 3.1 min (15 faces) on 16 vCPUs, summing to 6.0 min.", "r²SCAN relaxation in a fixed cell (36 atoms, 8 k-points, cell with vacuum, 4 steps): 4 s on one H100 GPU.", "r²SCAN relaxation in a fixed cell (54 atoms, 8 k-points, cell with vacuum, 5 steps): 95 s on 16 vCPUs (AMD EPYC).", "r²SCAN single point, 18 runs: from 15 s (12 atoms, 140 k-points) to 4.7 min (48 atoms, 56 k-points, cell with vacuum) on 16 vCPUs, summing to 28 min.", "r²SCAN single point, 6 runs: from 19 s (6 atoms, 255 k-points) to 2.4 min (6 atoms, 1,540 k-points) on 4 vCPUs, summing to 5.1 min.", "r²SCAN single point with band energies (54 atoms, 15 k-points, bands at 22 k-points, cell with vacuum): 2.7 min on 16 vCPUs (AMD EPYC).", "r²SCAN single point with band energies, 2 runs (6 atoms, 135 k-points, bands at 1 k-point): 11 to 12 s each on 4 vCPUs (AMD EPYC).", "HSE06 single point with band energies (6 atoms, 135 k-points, bands at 3 k-points): 32 s on 16 vCPUs (AMD EPYC).", "HSE06 single point (36 atoms, 6 k-points, cell with vacuum): 21 min on 16 vCPUs (AMD EPYC).", "Together these used 16 vCPU-hours and 4 s of an H100.", "These runs were for 7 cuts of its faces together."]}}